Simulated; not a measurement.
{"formula": "Nb1.75Fe0.25O5", "space_group": "C2/c", "property": "random alloy", "of": {"alloy": "(Nb1-xFex)2O5", "x": 0.125}, "method": {"name": "r²SCAN on a special quasirandom cell of 56 atoms, at 0 K and without the entropy of mixing; the gap is HSE06's without spin–orbit coupling, from that cell's highest filled level to its lowest empty one", "program": "The DFT code, and icet 4.0 for the arrangement", "known_error": "In our tests on 44 magnetic insulators of 3d metals, HSE06 missed the measured gap, mostly an edge of absorption, by 0.7 eV on average, and was usually too wide."}, "notes": ["The gap is that of one small arrangement, whose outermost levels may lie on a few atoms, so it can differ in a larger cell.", "In our tests two codes' mixing energies differed by up to 1.3 meV per atom, which here would be 0.04 eV in the interaction parameter.", "Without a U, r²SCAN's gap in a compound with moments on an open d shell can be several times too narrow, or missing.", "HSE06 can hold up the moments of an open d shell, and open a false gap in a compound that is really a metal, or make a real gap far too wide.", "r²SCAN can choose the wrong magnetic order for an end member, or give one to a crystal that really has none.", "The cell holds only 2 Fe atoms, so it is a rough stand-in for a random alloy.", "Our list of phases has no other structure of this formula, so none was compared."], "values": {"band_gap_eV": 2.36, "mixing_energy_meV_per_atom": 24.0, "interaction_parameter_eV_per_shared_site": 0.768, "formation_energy_eV_per_atom": -2.631, "net_spin_moment_μB_per_atom": 0.0, "mean_sizes_of_spin_moments_in_atomic_spheres_μB": {"Fe": 1.94}, "density_g_per_cm3": 5.21, "volume_Å3_per_atom": 11.68, "volume_above_vegards_law_percent": 0.2}, "structure": {"cell": {"a": 12.667, "b": 4.847, "c": 5.504, "beta": 104.51}, "sites": [[{"Nb": 0.875, "Fe": 0.125}, "8f", 0.1404, 0.2427, 0.2546], ["O", "4e", 0, 0.1043, 0.25], ["O", "8f", 0.1093, 0.4426, 0.973], ["O", "8f", 0.2049, 0.072, 0.6279]], "relaxed_in": "r²SCAN", "starting_structure": "one between the relaxed Nb2O5 and Fe2O5, both begun in the structure of Nb2O5, which is a measured one from the Crystallography Open Database"}, "ground_state": {"method": "r²SCAN", "program": "dft", "energy_above_hull_meV_per_atom": 49}, "notes_on_the_results": {"notes": ["By a learned potential, Fe2O5 would distort in this structure and gain 127 meV per atom. Its energy and volume leave that out, while the alloy's cell was free to distort, so the mixing energy may be too low, and the departure from Vegard's law may be the distortion's.", "Among measured and predicted phases the hull is of Nb2O5 (C2/c), FeNbO4 (C2/m) and solid O2 (C2/m), and lies 25 meV per atom below the end members in this structure, from which the mixing energy is taken.", "The cell's spins were started in the antiferromagnetic order that was found for Fe2O5. No other start was tried, so a lower state may exist, and a real alloy's spins may be disordered. The mixing energy is taken from each end member's own lowest state, which for Nb2O5 has no moments.", "The structure is the supercell's average, in Nb2O5's symmetry, and the atoms lie up to 0.18 Å from its sites. A learned potential took the relaxation's first steps, and DFT finished it.", "The formation energy is relative to ferromagnetic bcc Fe, bcc Nb and O₂ molecules.", "The FeNbO₄ on the hull lies 3 meV per atom below a measured form, which is in space group P2/c (COD 2002235)."]}, "run_times": {"this_property": ["r²SCAN single point, 13 runs (14 atoms): from 6 s (72 k-points, light settings) to 76 s (72 k-points, spin-polarised, light settings) on 4 vCPUs, summing to 7.6 min.", "r²SCAN single point, 30 runs (spin-polarised): from 14 s (14 atoms, 72 k-points, light settings) to 6.8 min (56 atoms, 64 k-points) on 16 vCPUs, summing to 30 min.", "r²SCAN relaxation, 11 runs: from 13 s (14 atoms, 60 k-points, 8 steps) to 6.0 min (56 atoms, 36 k-points, spin-polarised, 3 steps) on 16 vCPUs, summing to 27 min.", "r²SCAN single point with band energies, 5 runs: from 12 s (14 atoms, 60 k-points, bands at 135 k-points) to 18 min (56 atoms, 64 k-points, bands at 94 k-points, spin-polarised) on 16 vCPUs, summing to 34 min.", "r²SCAN single point with band energies, 2 runs (14 atoms, 60 k-points): 7 s (bands at 27 k-points) and 8 s (bands at 42 k-points) on 4 vCPUs (AMD EPYC).", "The learned potential PET-OMat, first guess at the structure, which DFT may not use (14 atoms): 13 s on 4 vCPUs (AMD EPYC).", "The learned potential PET-OMat, relaxations of the shaken end members, with the choice of their supercell (56 atoms): 2.2 min on 4 vCPUs (AMD EPYC).", "icet and the learned potential PET-OMat, search for a special quasirandom structure, and its relaxation to start DFT from (56 atoms): 78 s on 4 vCPUs (AMD EPYC).", "r²SCAN relaxation, unconverged, 2 runs (56 atoms, 36 k-points, spin-polarised, 6 steps): 14 to 18 min each on 16 vCPUs.", "HSE06 single point with band energies (56 atoms, 12 k-points, bands at 6 k-points, spin-polarised): 30 min on 32 vCPUs (Intel Xeon).", "Together these used 50 vCPU-hours.", "Its runs, timed or not, include those on its pure end members."]}}